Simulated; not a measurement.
{"step": "H2* → 2 H*", "face": "CoAl(110)", "about": "Part of a network of reactions for the thermal atomic layer deposition of CoAl on itself. The slab was cut from the crystal at rev-vdW-DF2's lattice (a = 2.839 Å), and is 6.2 Å thick, with its lowest 50% of atoms held and Al and Co outermost. It's the face that NiAl and RhAl have lowest in rev-vdW-DF2, and its surface energy is 5% above that of CoAl's own lowest, (210), at the middle of the film's range of chemical potentials. In rev-vdW-DF2's tests of this slab with Cl, CO and an adatom, a finer k-mesh than the energies' moved an energy of adsorption by up to 0.02 eV (0.8%), a wider cell (where the site was the same) by 0.006 eV (0.3%), and more held layers by 0.04 eV (1.9%), where the percentages are of those energies' mean size. The clean slab has no moment in rev-vdW-DF2, but r²SCAN+rVV10 has a magnetic state that is 41 meV an atom lower, which isn't used.", "method": "Plane-wave PAW DFT in our DFT code. rev-vdW-DF2 made the structures and vibrations, from starts that learned potentials proposed, and r²SCAN+rVV10, optB88-vdW and RPBE are single points on those structures. optB88-vdW is close kin to rev-vdW-DF2, so their agreement shows little, and RPBE has no dispersion, so it binds large fragments too weakly. A star marks what is adsorbed. Each fragment is alone in its cell on a clean face, where a film that grows is crowded and rough. Energies are electronic, with no zero-point energy unless they say so. The slab is Al32Co32, with its lowest 32 atoms held, in a cell of 0.91 nm² by 22.5 Å, with a dipole correction. Its k-mesh is 2×2 shifted for structures and 3×3 shifted for energies, which are extrapolated from a Gaussian smearing of 0.2 eV. Each energy had a search for lower electronic states. rev-vdW-DF2's also tested for a magnet, and the other methods have spin only where it found one. Wavenumbers are with the slab held still, so by the reduced mass the stretch of a bond to one of its atoms is too low, by up to about half where that atom is much the lighter. Reactants and products are each at their lowest found, and apart, from runs that aren't among those timed here. For a metal complex that any cycle doses, a whole silane, H2, O2, O3 and N2O, that is only among the forms in which it lands from the gas. Free molecules and solids were relaxed in rev-vdW-DF2 too, in cells and meshes of their own, and each method has one cutoff for them and the slab. Atoms count as bonded within 1.22 times the sum of their covalent radii plus 0.1 Å, and hollows of different stacking aren't told apart.", "search": "The learned potential PET-MAD began 36 scans and 80 guesses with the bonds half made, and refined the lowest. Another learned potential climbed from 32 copies of the lowest tops. DFT tried 2 of the lowest paths, and a lower one may exist. Moves between sites and conformers are taken to be faster than the step. One calculator jumped between all these structures, which is the likely cause of any warning on its trajectory's energy.", "known_errors": ["Against 15 barriers of small molecules on Ru, Rh, Ir and NiAl, derived from measurements (three are those of functionals that match molecular beams, one of them RPBE), the mean absolute error was 0.41 eV (46% of the mean size) in rev-vdW-DF2, 0.50 (55%) in r²SCAN+rVV10, 0.35 (39%) in optB88-vdW and 0.16 (18%) in RPBE. On average rev-vdW-DF2 put the 7 from the gas 0.56 eV (77%) too low, the 5 splittings on the surface 0.29 eV (31%) too low and the 3 recombinations 0.28 eV (22%) too high. In rev-vdW-DF2, 29 differences between them of over 0.2 eV (0.87 on average) were 58% off, and 86% had the right sign. So rev-vdW-DF2 missed our pass mark (0.2 eV and 25%, with differences under 50% off and 85% right in sign). RPBE met it. Trends between faces are barely tested. No measured case had a halogen, a precursor or a large ligand, or was on Mo or a silicide.", "A random 162 steps were searched again on PET-MAD alone, about three times as hard and from another seed. In rev-vdW-DF2 its top was over 0.1 eV lower (about 14% of a typical barrier) in 24, and that much higher in 11. Only 10 of the lower ones were converged saddles that lead to the products, and those were at most 0.5 eV lower.", "As a test of the program alone, VASP made r²SCAN+rVV10 single points on the same structures for 1099 steps of smaller fragments without spin. Its barriers differed from our DFT code's by a mean 0.004 eV (0.6% of their mean size), and by at most 0.03."], "outcome": "The top is a saddle that was converged on DFT's forces, with a negative curvature along its mode. DFT relaxations from its two sides gave the structures before and after it. Those could stop at 0.05 eV/Å, so either may be a shelf and no true minimum. The saddle's mode hardly changes the reacting H–H distance, so it's mainly another motion, such as a turn, a slide or an approach to the slab.", "top_above_the_reactants_eV": {"rev-vdW-DF2": 0.07, "r²SCAN+rVV10": 0.01, "optB88-vdW": 0.08, "RPBE": 0.15, "range": "0.14 eV, of values near zero (0.07 eV without RPBE)"}, "top_above_the_free_molecule_eV": {"rev-vdW-DF2": 0.03, "r²SCAN+rVV10": -0.03, "optB88-vdW": 0.03, "RPBE": 0.15, "range": "0.18 eV, of values near zero (0.06 eV without RPBE)", "signs": "too near zero to tell"}, "reaction_energy_eV": {"rev-vdW-DF2": -1.43, "r²SCAN+rVV10": -1.67, "optB88-vdW": -1.3, "RPBE": -1.2, "range": "0.47 eV, 34% of their mean size (0.37 eV without RPBE)", "signs": "agree"}, "rates": {"about": "By transition-state theory, at kT/h over the highest in free energy of the top and the two sides, with no tunnelling, diffusion or count of equivalent paths. Where two fragments meet, a constant is per site, and is to be multiplied by both coverages. The adsorbate's atoms vibrate harmonically on a rigid slab, with imaginary modes and those under 50 cm⁻¹ raised to that, which understates the entropy of what is loosely bound.", "°C": [200, 300, 400], "forward": {"rev-vdW-DF2_zero_point_change_to_the_top_eV": 0.01, "rev-vdW-DF2_prefactor_over_the_top_at_300_°C_per_s": "1.7e+11", "log10_rate_constant_per_s": {"rev-vdW-DF2": [10.4, 10.6, 10.6], "r²SCAN+rVV10": [11.1, 11.1, 11.1], "optB88-vdW": [10.3, 10.4, 10.5], "RPBE": [9.6, 9.9, 10.0], "range": [1.5, 1.2, 1.1], "range_without_RPBE": [0.8, 0.7, 0.6]}}, "backward": {"rev-vdW-DF2_zero_point_change_to_the_top_eV": 0.0, "rev-vdW-DF2_prefactor_over_the_top_at_300_°C_per_s": "9.0e+13", "log10_rate_constant_per_s": {"rev-vdW-DF2": [-2.1, 0.8, 2.9], "r²SCAN+rVV10": [-4.0, -0.8, 1.6], "optB88-vdW": [-0.9, 1.9, 3.8], "RPBE": [-0.6, 2.1, 4.0], "range": [3.4, 2.9, 2.4], "range_without_RPBE": [3.1, 2.7, 2.2]}}, "from_the_gas": {"about": "Of an ideal gas that is trapped at every collision, and then either leaves or takes this step, on 15 sites a nm².", "collisions_per_site_and_s_at_10_Pa": [57000.0, 52000.0, 48000.0], "log10_chance_per_collision": {"rev-vdW-DF2": [-1.2, -1.0, -0.9], "r²SCAN+rVV10": [-0.7, -0.6, -0.5], "optB88-vdW": [-1.2, -1.0, -0.9], "RPBE": [-2.5, -2.1, -1.7], "range": [1.8, 1.5, 1.2], "range_without_RPBE": [0.5, 0.4, 0.4]}}}, "in_rev-vdW-DF2": {"apart": {"H2*": "no bond to the slab", "H*": "H to 2 Co"}, "along_the_path": {"before": {"eV_against_the_top_on_the_structures_mesh": -0.08, "parting_H1–H2_Å": 0.75, "bonded": "no bond to the slab"}, "top": {"eV_against_the_top_on_the_structures_mesh": 0.0, "parting_H1–H2_Å": 0.76, "bonded": "no bond to the slab"}, "after": {"eV_against_the_top_on_the_structures_mesh": -0.91, "parting_H1–H2_Å": 1.89, "bonded": "H to 1 Co (×2)"}}, "at_the_top": {"bonds_to_the_slab_Å": "none, and the nearest contact is 2.38 Å", "own_bonds_Å": {"H1–H2": 0.76}, "bader_charge_e": -0.02, "bader_charges_e": {"H1": 0.0, "H2": -0.03}, "work_function_eV": {"clean": 5.0, "with_it": 4.85}, "largest_move_of_a_slab_atom_Å": 0.06, "wavenumbers_cm-1": "291i 183 196 216 261 4081", "structure_Å": "H1 0.00 0.00 2.59; H2 0.34 0.56 2.20"}}, "doubts": ["Some of these results are doubtful; see the notes after them."], "notes_on_the_results": {"doubts": ["On PET-MAD the molecule broke as it landed in 16 of 40 tries, so it probably also has a faster way to split than this one."]}, "run_times": ["a search for a fragment's poses with the learned potential PET-MAD (66 atoms): 167 s on 16 vCPUs (AMD EPYC).", "a search for a step's saddles with the learned potential PET-MAD (66 atoms): 2,308 s on 16 vCPUs (AMD EPYC).", "rev-vdW-DF2 search for a saddle and its ends in our DFT code, with the learned potential PET-MAD choosing the steps (66 atoms): 1,346 s on 16 vCPUs (AMD EPYC).", "rev-vdW-DF2 relaxation of a slab in our DFT code (64 atoms): 17 s on 16 vCPUs (AMD EPYC).", "rev-vdW-DF2 single point on a slab in our DFT code, with a search for lower electronic states, 3 runs (64 to 66 atoms): 11 to 328 s each on 16 vCPUs (AMD EPYC).", "r²SCAN+rVV10 single point on a slab in our DFT code, with a search for lower electronic states, 2 runs (64 to 66 atoms): 61 to 62 s each on 16 vCPUs (AMD EPYC).", "optB88-vdW single point on a slab in our DFT code, with a search for lower electronic states, 2 runs (64 to 66 atoms): 23 to 25 s each on 16 vCPUs (AMD EPYC).", "RPBE single point on a slab in our DFT code, with a search for lower electronic states, 2 runs (64 to 66 atoms): 15 to 25 s each on 16 vCPUs (AMD EPYC).", "searches for saddles and their ends with a learned potential, and not DFT (66 atoms): 19 s on one shared H100.", "rev-vdW-DF2 force constants of an adsorbate by finite differences in our DFT code (66 atoms): 142 s on 16 vCPUs (Intel Xeon)."]}